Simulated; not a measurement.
{"formula": "La6AsP2Se3", "space_group": "C2/m", "property": "plasma frequency and Fermi velocity", "method": {"name": "r²SCAN+rVV10", "program": "The DFT code and BoltzTraP2 26.3.1", "known_error": "In our tests on 28 metals, its plasma frequencies missed the measured ones by 13% in the median and were mostly too high, most of all in the magnets Fe and FeSn, at 1.7 and 2.6 times the measured."}, "notes": ["BoltzTraP2 interpolated the bands from 10112 irreducible k-points. The sums over the Fermi surface are at 300 K, without spin–orbit coupling. The plasma frequency is Drude's, unscreened. All electrons are taken to have one mean free path λ, which isn't calculated. Correlations that make electrons heavier are left out."], "structure": {"cell": {"a": 18.802, "b": 4.288, "c": 8.638, "beta": 103.72}, "sites": [["La", "4i", 0.1657, 0, 0.0946], ["La", "4i", 0.1706, 0, 0.5744], ["La", "4i", 0.4957, 0, 0.7527], ["As", "2a", 0, 0, 0], ["P", "4i", 0.3331, 0, 0.6665], ["Se", "2c", 0, 0, 0.5], ["Se", "4i", 0.3342, 0, 0.1668]], "relaxed_in": "r²SCAN+rVV10", "starting_structure": "a calculated one from the Alexandria database"}, "values": {"plasma_frequency_eV": 3.71, "rms_fermi_velocity_1e5_m_per_s": 6.14, "resistivity_times_mean_free_path_1e-16_ohm_m2": 22.8, "lowest_plasma_frequency_eV": 3.5, "highest_plasma_frequency_eV": 3.84, "resistivity_times_mean_free_path_along_best_axis_1e-16_ohm_m2": 21.9, "resistivity_times_mean_free_path_along_worst_axis_1e-16_ohm_m2": 24.8}, "ground_state": {"method": "r²SCAN+rVV10", "program": "dft", "energy_above_hull_meV_per_atom": 0, "magnetic_order": "none"}, "notes_on_the_results": {"notes": ["The plasma frequency is 3.84 eV along b, 3.78 at 5° from the normal to the bc plane and 3.50 at 5° from c, with a root mean square of 3.71. On their own k-mesh, these sums have 0.39 states per eV and atom at the Fermi level.", "The resistivity times λ is 21.9 × 10⁻¹⁶ Ω m² normal to the bc plane, 22.0 along b and 24.8 along c, with a harmonic mean of 22.8."]}, "run_times": {"this_property": ["r²SCAN+rVV10 single point with band energies, 19 runs (12 atoms, 135 k-points): from 15 s (bands at 69 k-points) to 1.7 min (bands at 1,445 k-points) on 16 vCPUs (AMD EPYC), summing to 18 min.", "BoltzTraP2, band interpolation and Boltzmann transport, 4 runs (12 atoms, 5 bands): from 3 s (69 irreducible k-points) to 7 s (1,171 irreducible k-points) on 4 vCPUs (AMD EPYC), summing to 19 s.", "BoltzTraP2, band interpolation and Boltzmann transport, 2 runs (12 atoms, 5 bands): 36 s (3,554 irreducible k-points) and 4.3 min (10,112 irreducible k-points) on 32 vCPUs.", "Together these used 7.5 vCPU-hours."]}}